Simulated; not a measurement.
{"material": "amorphous C₅₆Si₃₅H₉ at 2.384 g/cm³", "family": "covalent amorphous films", "design": {"base": "C", "second": "Si", "second_percent": 35, "third": "H", "third_percent": 9, "fourth": null, "fourth_percent": 0, "packing": 91}, "nominal_atomic_percent": {"C": 56.0, "H": 9.0, "Si": 35.0}, "method": "One cell of this glass, which learned potentials quenched from the melt and DFT then relaxed. One cell's values scatter about the glass's. Springs hindered gas molecules from forming while it was hot, and where there is Si they also hinder any O from bonding to C or H. The density is an input. So fast a quench leaves far more dangling bonds than a real film has, and the composition may really crystallise or unmix. VASP then calculated the cells in r²SCAN+rVV10 at one k-point, without spin. A cell counts as relaxed if no force is over 0.15 eV/Å. A learned potential proposes how the ions follow a strain or a field, and directions in which it slides are pinned. That can leave one cell's modulus a fifth too high. The moduli are Voigt's averages, an upper bound. Neighbours are counted within 0.4 Å of the sum of their covalent radii but not across four-membered rings, and their means are over the atoms other than hydrogen. The mean bond length averages each kind of bond's median, and leaves out bonds to hydrogen. The formation energy is from the elements' crystals and molecules, whose runs had their own cutoff and k-meshes, with no correction. The electrons' responses are plain r²SCAN's. The spectrum is of independent electrons on a finer mesh, with the empty bands raised by HSE06's shift. The index is at 633 nm, from ε∞ in a finite field, with that spectrum's dispersion. A defect's absorption can pull a cell's index below √ε∞.", "check_against_measurements": {"summary": "Against measurements on deposited films, at their measured densities, this method's mean error, and its root-mean-square error in a change, were: Young's modulus 15% high and 31% (9 cases, and 4 with no value); index 31% high and 76% (10 cases, and 7 with no value); dielectric constant κ 4% low and 23% (13 cases, and 1 with no value). Over amorphous materials of all sorts, they were 1% high and 2% for 50 bond lengths, and 1% high and 13% for 53 coordination numbers. The index did no better than predicting no change. No formation energy or thermal conductivity was compared.", "properties": {"Young's modulus": {"bar": "missed, with an error in a change of 31%, against a bar of 22% and 143% for predicting no change", "least_change_taken_as_resolved": "37%"}, "dielectric constant κ": {"bar": "missed, with an error in a change of 23%, against a bar of 15% and 40% for predicting no change", "least_change_taken_as_resolved": "27%"}, "mean bond length": {"bar": "missed, with an error in a change of 2.7% among films, against a bar of 2% and 22% for predicting no change", "least_change_taken_as_resolved": "4%"}, "mean coordination number": {"bar": "missed, with an error in a change of 13% (15% among films), against a bar of 10% and 69% for predicting no change", "least_change_taken_as_resolved": "17%"}}, "failed": {"refractive index": "an error in a change of 76%, against a bar of 3.5% and 18% for predicting no change"}}, "atoms_in_the_cell": {"C": 61, "H": 10, "Si": 38}, "density_g_per_cm3": 2.384, "youngs_modulus_gpa": 216.646, "mean_coordination": 3.818, "mean_bond_length_angstrom": 1.858, "formation_energy_ev_per_atom": 0.324, "pressure_gpa": -8.982, "bulk_modulus_gpa": 107.153, "shear_modulus_gpa": 93.139, "electronic_dielectric_constant": 8.026, "hse06_gap_between_levels_at_gamma_ev": 0.911, "failures": [], "structure_from_the_learned_potential": {"cubic_cell_side_angstrom": 10.803, "positions_angstrom": {"C": [[4.13, 10.066, 0.482], [3.19, 1.604, 2.711], [2.439, 0.311, 6.17], [1.497, 0.985, 7.295], [4.361, 5.177, 8.249], [8.136, 2.451, 0.666], [10.753, 6.207, 4.54], [5.961, 6.327, 4.875], [8.104, 1.602, 8.22], [1.672, 8.365, 4.5], [2.702, 2.652, 3.713], [7.043, 2.271, 7.224], [3.635, 2.077, 1.479], [7.737, 8.819, 8.302], [7.212, 6.749, 4.055], [3.827, 2.763, 6.955], [3.3, 0.136, 3.197], [5.286, 0.888, 5.286], [8.289, 1.558, 4.069], [3.194, 4.511, 1.958], [9.762, 7.416, 9.981], [7.087, 5.377, 1.31], [7.128, 6.862, 1.122], [4.287, 7.153, 10.421], [0.622, 2.535, 10.738], [10.357, 6.731, 1.843], [5.624, 4.855, 5.343], [7.232, 10.24, 10.379], [2.856, 7.725, 7.699], [3.435, 3.436, 1.029], [9.755, 4.575, 10.65], [7.172, 4.844, 2.582], [0.45, 0.639, 3.972], [9.149, 6.193, 6.747], [8.012, 4.493, 4.839], [7.999, 5.497, 3.636], [7.049, 4.687, 9.187], [9.296, 2.582, 8.125], [6.589, 3.781, 4.684], [2.906, 9.087, 8.467], [1.917, 5.619, 10.421], [9.392, 9.231, 3.31], [8.395, 9.014, 2.216], [5.259, 0.18, 6.741], [6.114, 0.672, 2.097], [8.002, 5.263, 6.231], [6.478, 5.795, 6.206], [6.982, 6.248, 8.994], [0.887, 3.742, 7.986], [2.36, 5.428, 5.957], [5.507, 1.91, 9.722], [6.494, 3.65, 3.119], [10.513, 6.235, 6.087], [10.282, 3.551, 2.828], [4.217, 7.909, 6.747], [2.813, 4.177, 3.249], [2.929, 7.682, 2.293], [0.027, 3.148, 5.444], [2.737, 7.388, 3.757], [5.282, 8.884, 3.458], [7.093, 9.062, 9.648]], "H": [[1.165, 0.249, 8.028], [5.463, 3.613, 2.757], [10.303, 8.357, 9.795], [7.813, 7.333, 4.769], [8.395, 0.602, 7.894], [0.952, 1.495, 10.718], [1.948, 9.54, 8.732], [6.192, 10.444, 6.918], [8.417, 9.621, 8.012], [6.999, 8.716, 7.494]], "Si": [[5.309, 1.781, 7.804], [10.762, 7.901, 3.504], [3.988, 4.566, 6.514], [0.057, 2.277, 7.044], [3.814, 8.884, 10.088], [7.325, 2.046, 2.4], [2.081, 5.664, 4.191], [10.011, 3.106, 1.034], [0.732, 4.637, 6.409], [3.777, 9.871, 6.985], [1.884, 10.38, 4.468], [7.907, 4.296, 0.016], [8.603, 7.09, 8.45], [0.798, 2.438, 3.899], [0.036, 6.079, 0.053], [3.171, 6.309, 9.097], [5.176, 10.738, 3.653], [7.894, 3.878, 7.653], [5.284, 3.964, 9.592], [7.365, 1.336, 9.985], [6.832, 2.003, 5.355], [2.388, 2.609, 8.176], [7.187, 10.158, 1.385], [9.584, 0.129, 3.904], [3.531, 1.733, 5.439], [6.782, 7.943, 2.694], [5.587, 6.481, 7.656], [4.525, 7.624, 4.778], [2.225, 3.623, 10.404], [3.133, 6.334, 1.074], [3.736, 9.34, 2.116], [8.922, 7.6, 0.979], [1.566, 7.22, 6.3], [10.465, 3.397, 9.342], [4.768, 0.966, 0.516], [9.29, 3.146, 4.395], [9.881, 5.442, 3.108], [6.272, 7.363, 10.334]]}}, "structure_relaxed_by_dft": {"cubic_cell_side_angstrom": 10.803, "positions_angstrom": {"C": [[4.117, 10.058, 0.516], [3.183, 1.66, 2.676], [2.428, 0.302, 6.172], [1.508, 0.982, 7.308], [4.361, 5.142, 8.271], [8.134, 2.431, 0.673], [10.769, 6.178, 4.513], [5.96, 6.364, 4.892], [8.084, 1.583, 8.207], [1.69, 8.361, 4.494], [2.658, 2.698, 3.667], [7.027, 2.262, 7.215], [3.683, 2.116, 1.467], [7.74, 8.811, 8.283], [7.201, 6.815, 4.045], [3.811, 2.757, 6.957], [3.287, 0.194, 3.184], [5.279, 0.883, 5.291], [8.275, 1.558, 4.086], [3.252, 4.563, 1.936], [9.796, 7.39, 9.966], [7.1, 5.376, 1.298], [7.182, 6.893, 1.151], [4.301, 7.144, 10.426], [0.628, 2.523, 10.759], [10.407, 6.708, 1.834], [5.624, 4.878, 5.335], [7.252, 10.193, 10.413], [2.843, 7.703, 7.724], [3.497, 3.487, 0.973], [9.751, 4.56, 10.662], [7.184, 4.863, 2.572], [0.452, 0.658, 3.975], [9.14, 6.202, 6.69], [7.99, 4.524, 4.835], [7.979, 5.553, 3.629], [7.04, 4.646, 9.195], [9.286, 2.552, 8.125], [6.586, 3.81, 4.672], [2.886, 9.083, 8.497], [1.918, 5.616, 10.419], [9.546, 9.248, 3.188], [8.79, 9.233, 2.017], [5.26, 0.17, 6.741], [6.119, 0.639, 2.116], [7.989, 5.282, 6.21], [6.487, 5.793, 6.228], [6.986, 6.227, 9.027], [0.851, 3.726, 7.994], [2.336, 5.419, 5.966], [5.516, 1.876, 9.742], [6.51, 3.651, 3.102], [10.476, 6.27, 6.054], [10.261, 3.552, 2.834], [4.184, 7.885, 6.783], [2.801, 4.204, 3.205], [2.877, 7.68, 2.297], [0.01, 3.165, 5.449], [2.742, 7.354, 3.78], [5.153, 8.878, 3.535], [7.106, 9.045, 9.655]], "H": [[1.156, 0.241, 8.037], [5.476, 3.632, 2.743], [10.345, 8.33, 9.772], [7.813, 7.429, 4.737], [8.373, 0.592, 7.846], [0.985, 1.486, 10.749], [1.914, 9.529, 8.745], [6.207, 10.453, 6.926], [8.439, 9.605, 8.005], [7.004, 8.7, 7.471]], "Si": [[5.293, 1.769, 7.815], [0.089, 7.841, 3.436], [3.975, 4.559, 6.524], [0.034, 2.265, 7.036], [3.784, 8.88, 10.126], [7.302, 2.026, 2.395], [2.041, 5.647, 4.178], [9.998, 3.092, 1.041], [0.722, 4.625, 6.426], [3.772, 9.859, 7.002], [1.899, 10.388, 4.453], [7.898, 4.286, 0.025], [8.591, 7.086, 8.484], [0.789, 2.475, 3.899], [0.059, 6.051, 0.043], [3.181, 6.289, 9.109], [5.136, 10.748, 3.648], [7.872, 3.857, 7.662], [5.263, 3.936, 9.666], [7.38, 1.313, 10.0], [6.808, 2.013, 5.348], [2.375, 2.612, 8.181], [7.153, 10.012, 1.471], [9.591, 0.164, 3.932], [3.527, 1.722, 5.433], [6.597, 7.996, 2.64], [5.582, 6.468, 7.691], [4.47, 7.609, 4.809], [2.215, 3.626, 10.42], [3.122, 6.348, 1.062], [3.694, 9.336, 2.16], [8.987, 7.61, 0.964], [1.57, 7.215, 6.323], [10.45, 3.367, 9.364], [4.778, 0.95, 0.555], [9.269, 3.159, 4.401], [9.857, 5.441, 3.088], [6.287, 7.347, 10.362]]}}, "run_times": ["melt and quenches on learned NEPs in LAMMPS, and an anneal on PET-MAD-S 1.6, 6 runs (109 to 111 atoms): 5,133 to 5,765 s each on 4 vCPUs (AMD EPYC).", "r²SCAN+rVV10 relaxation in VASP, 6 runs (109 to 111 atoms): 401 to 1,188 s each on 16 vCPUs (AMD EPYC, Intel Xeon).", "r²SCAN response to a field in VASP, 3 runs (109 atoms): 863 to 2,049 s each on 16 vCPUs (AMD EPYC, Intel Xeon).", "a step, with no result: 9,388 s on 16 vCPUs (AMD EPYC).", "r²SCAN+rVV10 elastic constants in VASP, 6 runs (109 to 111 atoms): 977 to 1,492 s each on 16 vCPUs (AMD EPYC).", "HSE06 levels in VASP, 4 runs (109 atoms): 80 to 166 s each on 16 vCPUs (AMD EPYC, Intel Xeon).", "r²SCAN optical spectrum in VASP, 4 runs (109 atoms): 394 to 432 s each on 16 vCPUs (AMD EPYC, Intel Xeon).", "r²SCAN+rVV10 force constants in VASP, with no result: 382 s on 16 vCPUs (Intel Xeon).", "r²SCAN+rVV10 force constants in VASP (109 atoms): 1,314 s on 16 vCPUs (AMD EPYC).", "r²SCAN response to a field in VASP, with no result: 187 s on 16 vCPUs (AMD EPYC)."]}